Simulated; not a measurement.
{"step": "Ru(hfac)2* + H* → Ru(hfac)* + Hhfac*", "abbreviations": {"Hhfac": "hexafluoroacetylacetone (enol), C5H2O2F6", "hfac": "hexafluoroacetylacetonate, C5HO2F6"}, "face": "Ru(0001)", "about": "Part of a network of reactions for the thermal atomic layer deposition of Ru on itself. The slab was cut from the crystal at rev-vdW-DF2's lattice (a = 2.711, c = 4.276 Å), and is 6.4 Å thick, with its lowest 50% of atoms held. In rev-vdW-DF2's tests of this slab with Cl, CO and an adatom, a finer k-mesh than the energies' moved an energy of adsorption by up to 0.01 eV (0.5%), a wider cell (where the site was the same) by 0.01 eV (0.6%), and more held layers by 0.07 eV (3.3%), where the percentages are of those energies' mean size.", "method": "Plane-wave PAW DFT in our DFT code. rev-vdW-DF2 made the structures and vibrations, from starts that learned potentials proposed, and r²SCAN+rVV10, optB88-vdW and RPBE are single points on those structures. optB88-vdW is close kin to rev-vdW-DF2, so their agreement shows little, and RPBE has no dispersion, so it binds large fragments too weakly. A star marks what is adsorbed. Each fragment is alone in its cell on a clean face, where a film that grows is crowded and rough. Energies are electronic, with no zero-point energy unless they say so. The slab is Ru100, with its lowest 50 atoms held, in a cell of 1.59 nm² by 25 Å, with a dipole correction. Its k-mesh is 2×2 shifted for structures and 3×3 shifted for energies, which are extrapolated from a Gaussian smearing of 0.2 eV. Each energy had a search for lower electronic states. rev-vdW-DF2's also tested for a magnet, and the other methods have spin only where it found one. Reactants and products are each at their lowest found, and apart, from runs that aren't among those timed here.", "search": "The learned potential PET-MAD began 64 scans, and refined the lowest. Another learned potential climbed from 32 copies of the lowest tops.", "known_errors": ["Against 9 binding energies of H, O and small molecules on Ru, Rh and Ir, derived from measurements, the mean absolute error was 0.33 eV (29% of the mean size) in rev-vdW-DF2, 0.49 (43%) in r²SCAN+rVV10, 0.33 (29%) in optB88-vdW and 0.29 (25%) in RPBE. In rev-vdW-DF2, all of them were too strong. RPBE's error is mostly that of NH₃ and two alkanes, which it binds too weakly or not at all. In rev-vdW-DF2, 7 differences between them of over 0.2 eV (0.61 on average) were 25% off, and 100% had the right sign. So rev-vdW-DF2 missed our pass mark (0.2 eV and 25%, with differences under 50% off and 85% right in sign). Trends between faces are barely tested. No measured case had a halogen, a precursor or a large ligand, or was on Mo or a compound.", "In all 26 whole reactions that were checked against tabulated enthalpies (of metal halides, carbonyls and RuO₄), all four methods put the way from the gaseous precursor to the film too far uphill, by a mean 1.6 to 1.9 eV a molecule (47% to 57% of the mean size). Their spread doesn't show this error, and how it's shared among the steps is unknown.", "A random 162 steps were searched again on PET-MAD alone, about three times as hard and from another seed. In rev-vdW-DF2 its top was over 0.1 eV lower (about 14% of a typical barrier) in 24, and that much higher in 11. Only 10 of the lower ones were converged saddles that lead to the products, and those were at most 0.5 eV lower.", "As a test of the program alone, VASP made r²SCAN+rVV10 single points on the same structures for 1099 steps of smaller fragments without spin. Its barriers differed from our DFT code's by a mean 0.004 eV (0.6% of their mean size), and by at most 0.03."], "outcome": "Its barrier is unknown, which doesn't show that the step is slow. DFT converged no saddle on the lowest proposed path, and gave no sound estimate of its top.", "reaction_energy_eV": {"rev-vdW-DF2": 0.87, "r²SCAN+rVV10": 0.96, "optB88-vdW": 0.87, "RPBE": 0.5, "range": "0.46 eV, 58% of their mean size (0.09 eV without RPBE)", "signs": "agree"}, "notes": ["Whatever has over nine atoms other than H is in a wider cell than the rest. Each energy is taken against its own cell's clean slab."], "run_times": ["a search for a fragment's poses with the learned potential PET-MAD (129 atoms): 2,296 s on 16 vCPUs (Intel Xeon).", "a search for a step's saddles with the learned potential PET-MAD (130 atoms): 6,361 s on 16 vCPUs (AMD EPYC).", "rev-vdW-DF2 search for a saddle and its ends in our DFT code, with the learned potential PET-MAD choosing the steps (130 atoms): 11,401 s on 16 vCPUs (Intel Xeon).", "rev-vdW-DF2 relaxation of a slab in our DFT code (100 atoms): 82 s on 16 vCPUs (AMD EPYC).", "rev-vdW-DF2 single point on a slab in our DFT code, with a search for lower electronic states, 2 runs (100 atoms): 47 to 779 s each on 16 vCPUs (AMD EPYC).", "r²SCAN+rVV10 single point on a slab in our DFT code, with a search for lower electronic states (100 atoms): 266 s on 16 vCPUs (AMD EPYC).", "optB88-vdW single point on a slab in our DFT code, with a search for lower electronic states (100 atoms): 78 s on 16 vCPUs (AMD EPYC).", "RPBE single point on a slab in our DFT code, with a search for lower electronic states (100 atoms): 54 s on 16 vCPUs (AMD EPYC).", "searches for saddles and their ends with a learned potential, and not DFT (130 atoms): 14 s on one shared H100.", "rev-vdW-DF2 relaxation of a held top in our DFT code, with the learned potential PET-MAD choosing the steps (130 atoms): 199 s on 16 vCPUs (AMD EPYC)."]}